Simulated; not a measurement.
{"formula": "LiAsSe2", "space_group": "Cc", "property": "lattice thermal conductivity", "of": {"temperature_K": 300}, "method": {"name": "the phonons' Boltzmann equation with three-phonon, four-phonon and isotope scattering, and wave-like tunnelling between branches, on forces from r²SCAN", "program": "The DFT code, phono3py 4.13 and FourPhonon 1.3, with our own scripts for the force constants", "known_error": "In our tests near 300 K, some in PBEsol, crystals that were too anharmonic for this method or had imaginary modes came out at 0.3 to 4 times the measured value."}, "notes": ["An element's sites are numbered in the order in which the structure lists them.", "Wavevectors q are in the reciprocal axes of the conventional cell."], "caution": "Some of these results are doubtful; see the notes after them.", "values": {"conductivity_W_per_m_K": null}, "structure": {"cell": {"a": 12.48, "b": 5.612, "c": 5.637, "beta": 112.72}, "sites": [["Li", "4a", 0, 0.2323, 0], ["As", "4a", 0.2155, 0.283, 0.6711], ["Se", "4a", 0.0136, 0.2634, 0.5193], ["Se", "4a", 0.2574, 0.2869, 0.2768]], "relaxed_in": "r²SCAN", "starting_structure": "a measured one from the Crystallography Open Database"}, "ground_state": {"method": "r²SCAN", "program": "dft", "energy_above_hull_meV_per_atom": 0, "magnetic_order": "none"}, "notes_on_the_results": {"notes": ["The conductivity isn't settled, since at 300 K the calculated widths of its phonons are on average 11.3% of their frequencies, and we trust this perturbation theory only up to 8%. Without four-phonon scattering, whose calculated rates are unsure once they are so high, the mean width would be 4.5%. The fitted force constants give no imaginary phonon.", "The solution itself came to 1.08 W/(m K), as a mean over directions. That and the figures below may be far off, and count as no values. In our tests, crystals that were too anharmonic mostly came out at 0.4 to 0.9 times their measured conductivities, but CuI at 4 times. The force constants were fitted to the forces in 178 randomly displaced supercells, with Born charges found by perturbation theory with r²SCAN.", "By direction, the solution came to 1.01 W/(m K) along a, 1.07 along b and 1.25 along c, and its principal values are 0.91, 1.07 and 1.26. The lowest lies 10° from the normal to b and c.", "The heat capacity is 1.73 MJ/(m³ K). In displacements as large as classical thermal motion's, the cubic forces are 21% of the harmonic ones. The strongest bonds set that figure, which says little of a loosely held atom. Over all the modes, most of which carry little heat, the phonons' widths are on average 11.3% of their frequencies, and would be 4.5% without four-phonon scattering. Four-phonon collisions make 13% of the scattering of those that carry the heat.", "Half of the heat is carried by phonons below 32 cm⁻¹, and nine tenths below 66, in a spectrum that reaches 306 and whose widest gap runs from 139 to 170. Half is carried by free paths of over 14 nm, in modes that hold 1.1% of the heat capacity. Half is carried by phonons that are faster than 1.6 km/s, and half by those that live longer than 8.0 ps. These medians follow whichever modes still carry the heat, so more scattering can raise them.", "By frequency, in steps of 10 cm⁻¹ from zero, the shares of the heat are 11, 16, 20, 19, 13, 7, 4, 3, 2 and 1%, with 5% above 100. By branch, counted from the lowest at each wavevector, the first 6 carry 39, 27, 22, 2, 2 and 1%, and the other 18 together 6%.", "These are the 8 modes with the largest shares of the heat on this mesh of 1,210 wavevectors, each with its number of equivalent wavevectors, its frequency, speed and lifetime, and their joint share: branch 1 at q = (1/5, 0, 0), ×2, 10 cm⁻¹, 1.6 km/s, 160 ps, 3.1%; branch 2 at q = (0, 1/11, 0), ×2, 9 cm⁻¹, 1.7 km/s, 130 ps, 2.6%; branch 1 at q = (0, 1/11, 0), ×2, 9 cm⁻¹, 1.9 km/s, 71 ps, 1.8%; branch 2 at q = (1/5, 0, 0), ×2, 10 cm⁻¹, 1.6 km/s, 88 ps, 1.7%; branch 1 at q = (1/5, 0, −1/11), ×2, 10 cm⁻¹, 1.6 km/s, 83 ps, 1.7%; branch 1 at q = (1/5, 1/11, 0), ×4, 13 cm⁻¹, 1.7 km/s, 41 ps, 1.5%; branch 1 at q = (0, 0, 1/11), ×2, 9 cm⁻¹, 1.6 km/s, 77 ps, 1.4%; branch 3 at q = (1/5, 1/11, −1/11), ×4, 26 cm⁻¹, 2.9 km/s, 13 ps, 1.4%. The modes nearest Γ also stand for the longer waves that the mesh misses, so their shares, and those of the lowest frequencies, depend on the mesh.", "It would be 15% higher without four-phonon scattering, the same with one isotope of each element, and the same by relaxation times, which treat every collision as resisting the flow. Tunnelling between modes gives 14% of it, or 0.15 W/(m K), which is left out of the shares of the heat above. Our own correction for the longest sound waves, which phono3py's mesh samples poorly, gives 10% of the conductivity. In grains of 100 nm, whose walls scatter every phonon, it is 0.87 W/(m K), or 81% as much. That includes 0.15 W/(m K) of tunnelling, which was calculated again with the walls' scattering added to the modes' widths. Of the heat in those grains, tunnelling aside, half is carried below 37 cm⁻¹ and nine tenths below 77, and the lowest three branches carry 85%. With tunnelling, the conductivity within such a grain is 0.77 W/(m K) along a, 0.87 along b and 1.06 along c. Tunnelling isn't calculated again for the mean values without four-phonon scattering and with one isotope of each element, but is held at 0.15 W/(m K).", "By the fitted force constants, the lowest optical mode at Γ is 62 cm⁻¹, with 78% of its kinetic energy on Se (57% on Se1 and 21% on Se2) and 20% on As; and the lowest mode of the waves that double the cell, at the zone-boundary point q = (1, 0, 0), is 31 cm⁻¹, moving the atoms mostly along b, with 68% of its kinetic energy on Se (43% on Se1 and 25% on Se2) and 30% on As. Under 40 cm⁻¹ the fit can be off by tens of cm⁻¹, and can hide a weak instability. A mode can be low because its atoms are heavy, so these shares needn't show which atom is held most loosely.", "At 300 K its phonons are strongly damped. Heat then also shifts their frequencies, which is left out, and can change the value by a third or more.", "A separate calculation of its harmonic spectrum, by frozen waves, found no imaginary mode at its own wavevectors.", "The remaining notes are on the crystal's structure and ground state.", "Learned potentials relaxed some other structures of this formula and put them higher, and DFT didn't calculate them, so one may still be lower.", "At its size, the gap in r²SCAN is typically 20 to 40% too narrow, by our tests, and can be under half the real one."]}, "run_times": {"this_property": ["Drawing of randomly displaced supercells: 1 s on 4 vCPUs (Intel Xeon).", "r²SCAN single point, 180 runs: from 10 s (40 atoms, 9 k-points) to 36 s (40 atoms, 32 k-points) on 16 vCPUs (AMD EPYC), summing to 57 min.", "r²SCAN single point, 2 runs (24 atoms, 18 k-points): 25 to 26 s each on 4 vCPUs (AMD EPYC).", "r²SCAN DFPT permittivity and Born charges with their ground state (8 atoms, 128 k-points, 432-point k-mesh for the density and further k-points of its own for the field's response): 2.6 min on 16 vCPUs (AMD EPYC).", "phono3py and FourPhonon, phonon Boltzmann transport with three-phonon scattering and randomly sampled four-phonon processes, after a fit of force constants to given forces (8 atoms, 1,210 three-phonon q-points): 5.3 min on 16 vCPUs (AMD EPYC).", "Together these used 17 vCPU-hours."]}}